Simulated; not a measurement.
{"formula": "ZrO2", "space_group": "Pbca", "property": "point defect", "of": {"defect": "N on O's site", "site": ["O", "8c", 0.0021, 0.0222, 0.7388]}, "method": {"name": "HSE06 supercell at one k-point, with the atoms held where r²SCAN left them after a search in PBEsol, and corrected for its size", "program": "VASP 6.6.1, with our DFT code for the band gap and the permittivities, and pydefect 0.10.1 for the correction"}, "notes": ["Only the nearest neighbours are listed, so longer bonds may be left out.", "The remaining notes are on the crystal's structure and ground state.", "The gap in r²SCAN is typically 20 to 30% too narrow, by our tests."], "caution": "Some of these results are doubtful; see the notes after them.", "structure": {"cell": {"a": 5.099, "b": 10.092, "c": 5.27}, "sites": [["Zr", "8c", 0.247, 0.1156, 0.0342], ["O", "8c", 0.0021, 0.0222, 0.7388], ["O", "8c", 0.1277, 0.7104, 0.3742]], "relaxed_in": "r²SCAN", "starting_structure": "a calculated one from the Materials Project"}, "values": {"host_band_gap_eV": 5.38, "stable_charges": [3, 1, -1], "further_charges_may_be_stable": true, "transition_levels": [{"charges": "+3/+1", "above_valence_band_eV": 1.75, "below_conduction_band_eV": 3.63}, {"charges": "+1/-1", "above_valence_band_eV": 1.77, "below_conduction_band_eV": 3.61}]}, "ground_state": {"method": "r²SCAN", "program": "our DFT code", "energy_above_hull_meV_per_atom": 13, "magnetic_order": "none"}, "notes_on_the_results": {"notes": ["Charges from +3 to −1 were calculated, in a supercell of 96 atoms whose images lie 10.5 Å apart. There, at one mean-value k-point, away from Γ, VASP relaxed 17 defect structures with PBEsol, and then, with r²SCAN, the best at each charge that the defect held. A relaxation stops, often at its first step in the second functional, once it is predicted to gain under 4 meV more in the first or 8 meV in the second, and that gain is counted. One that runs out of steps may have up to 50 meV left. The size correction (after Kumagai and Oba) uses a static permittivity of 22 to 28 by axis. Of two sites it is on the one that is lowest at a charge of −1, by 0.35 eV in PBEsol. Its other charges were started only there, and on another site its levels may differ.", "VASP then ran HSE06 on five of the defect's structures and on the perfect cell, with the atoms held. Those are the states that were stable in r²SCAN or might become so, and the hybrid hasn't tested any other charge. The valence-band top is the perfect cell's highest level, moved by r²SCAN's step from its k-point to the true top, and the gap of 5.4 eV is HSE06's by our DFT code.", "As the Fermi level rises through the gap, the defect's charge goes from +3 to +1, then −1. (+3/+1) lies 1.75 eV above the valence-band top and 3.63 eV below the conduction-band bottom. It takes more than one electron at once, but there the charge +2 lies 0.03 eV higher, so near that a negative U isn't shown. (+1/−1) lies 1.77 eV above the valence-band top and 3.61 eV below the conduction-band bottom. It takes more than one electron at once (negative U), and there the charge 0 lies 0.15 eV higher.", "Counting from the valence-band top, the study from r²SCAN's energies, in the same gap, has (+3/+2) at 1.55 eV; (+2/0) at 1.66 eV; (0/−1) at 1.70 eV.", "At a charge of −1, it has 4 Zr at 2.11 to 2.16 Å and 4 O at 2.57 to 2.61 Å, where O had 4 Zr at 2.16 to 2.23 Å and 4 O at 2.55 Å. At a charge of +1, it has 4 O at 1.53 to 2.71 Å and 3 Zr at 2.13 to 2.26 Å, where O had 4 Zr at 2.16 to 2.23 Å and 4 O at 2.55 Å (of which 1 Zr is now 2.55 Å away), and lies 0.5 Å off the site. At a charge of +3, it has 3 O at 1.42 to 2.75 Å and 2 Zr at 2.17 to 2.36 Å, where O had 4 Zr at 2.16 to 2.23 Å and 4 O at 2.55 Å (of which 2 Zr are now 2.61 to 3.30 Å away and 1 O is now 3.19 Å away), and lies 1.2 Å off the site, and one Zr atom has moved 0.7 Å away from the defect's site.", "HSE06 often makes so wide a gap too narrow, by a few tenths of an eV or, in the widest, by over 2 eV, so levels may lie further from one edge or both than is given, and one just inside the true gap may be missed.", "The remaining notes are on the crystal's structure and ground state.", "The crystal lies 13 meV per atom above another structure of this formula, a measured one (COD 2300296) in space group P2_1/c."], "on_the_method": {"known_error": "Only two deep acceptors' levels were checked, which were 0.06 and 0.13 eV deeper than measured."}}, "run_times": {"this_property": ["Our DFT code, r²SCAN single point (24 atoms, 48 k-points): 15 s on 4 vCPUs (AMD EPYC).", "Our DFT code, HSE06 single point with band energies (24 atoms, 18 k-points, bands at 3 k-points): 66 s on 16 vCPUs (AMD EPYC).", "Our DFT code, r²SCAN single point with band energies (24 atoms, 64 k-points, bands at 4 k-points): 18 s on 4 vCPUs (AMD EPYC).", "Our DFT code, r²SCAN DFPT Γ-point phonons, permittivity and Born charges with their ground state (24 atoms, 48 k-points, further k-points of its own for the field's response): 71 s on 16 vCPUs (AMD EPYC).", "pydefect, finite-size charge corrections, 22 runs: 2 s each on 4 vCPUs (AMD EPYC), summing to 44 s.", "Its runs, timed or not, include those on the perfect crystal, and the semilocal search for the defect's structures."]}}